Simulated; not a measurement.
{"formula": "FeRu3O6", "space_group": "Cmmm", "property": "Mössbauer parameters", "of": {"nucleus": "99Ru"}, "method": {"name": "r²SCAN", "program": "dft", "known_error": "In our tests its isomer shifts missed 11 measured ones by 0.06 mm/s on average, of a range of 1.9."}, "notes": ["The hyperfine field rests on the calculated magnetic order, leaves out its orbital and dipolar parts, which can be as large, and isn't given as a value. In our tests on two oxides, with parallel spins, it was 0.9 and 2.9 times the measured one.", "The isomer shift is against Ru metal, from the density at the nucleus by a straight line that is fitted to the measured shifts of 11 sites. Four of those are complex ions, which we calculated in salts of our own choice. We haven't compared this nucleus's calculated couplings with measured ones.", "The gradients are those of the magnetic state, whose order, uneven filling of the orbitals or slight distortion can give a site a gradient or an asymmetry that the structure's symmetry forbids.", "The gradient at Ru depends on how its open d shell is filled, which spin–orbit coupling, left out here, can change. In our tests on four salts of Fe with nearly degenerate d orbitals, the splittings were mostly 1.6 to 3 times too large.", "Where the asymmetry is near 1, the signs and Vzz's axis say little.", "The remaining notes are on the crystal's structure and ground state.", "r²SCAN+U can choose the wrong magnetic order, or give one to a crystal that really has none."], "caution": "The crystal's structure or ground state is in some doubt; see the notes after the results.", "values": {"sites": {"Ru1": {"isomer_shift_mm_per_s": -0.27, "quadrupole_coupling_mm_per_s": 0.37, "Vzz_1e21_V_per_m2": 4.81, "asymmetry": 0.16, "Vzz_axis": "along c", "contact_hyperfine_field_T": null}, "Ru2": {"isomer_shift_mm_per_s": -0.38, "quadrupole_coupling_mm_per_s": 0.87, "Vzz_1e21_V_per_m2": 11.3, "asymmetry": 0.89, "Vzz_axis": "at 71° to its shortest bond (to O)", "contact_hyperfine_field_T": null}}, "mean_isomer_shift_mm_per_s": -0.35}, "structure": {"cell": {"a": 7.157, "b": 10.336, "c": 2.989}, "sites": [["Fe", "2a", 0, 0, 0], ["Ru", "2b", 0.5, 0, 0], ["Ru", "4f", 0.25, 0.25, 0.5], ["O", "4j", 0, 0.1496, 0.5], ["O", "8p", 0.1896, 0.3681, 0]], "relaxed_in": "r²SCAN+U (U = 2.5 eV on Fe)", "starting_structure": "a calculated one from the Alexandria database"}, "ground_state": {"method": "r²SCAN+U", "program": "dft", "energy_above_hull_meV_per_atom": 162, "magnetic_order": "ferrimagnetic"}, "notes_on_the_results": {"notes": ["The parameters are for atoms at rest. Velocities are for the γ ray of 89.4 keV. They are calculated without the U, on the structure and in the magnetic order that r²SCAN+U gave. The coupling is eQVzz, for the excited level's tabulated quadrupole moment Q of +231 mb (Stone, IAEA, INDC(NDS)-0833, 2021). A site's number counts its element's sites in the structure's order.", "At Ru1 the calculation gives a contact hyperfine field of −30.0 T, counted as positive along the crystal's net spin moment.", "At Ru2 the calculation gives a contact hyperfine field of +26.2 T, counted as positive along the crystal's net spin moment.", "By Löwdin's projections, Ru1's d orbitals hold 6.61 electrons, and dxy + dx²−y² − (dxz + dyz)/2 − dz² is −0.95, with z along the axis of Vzz; Ru2's d orbitals hold 6.32 electrons, and dxy + dx²−y² − (dxz + dyz)/2 − dz² is +0.32, with z along the axis of Vzz. These counts move charge from anions to cations, so they compare only between sites with like neighbours, and to about 0.03 electron. A positive imbalance makes Vzz more positive, but uneven p orbitals, which aren't counted, often outweigh it.", "The remaining notes are on the crystal's structure and ground state.", "The electrons with a U may settle in several states, and this is the lowest that a search found in this cell.", "The crystal comes out as a metal with its U, which suits insulators: a U favours moments, and an order of charges or orbitals that would open a gap can be missed.", "The ground state leaves out spin–orbit coupling, which is strong on Ru, and can change or remove the moments, and with them the order and any gap."]}, "run_times": {"this_property": ["r²SCAN single point (10 atoms, 96 k-points, spin-polarised): 46 s on 4 vCPUs (Intel Xeon).", "r²SCAN single point, 2 runs (10 atoms, 832 k-points, spin-polarised): 38 to 47 s each on 16 vCPUs (Intel Xeon).", "r²SCAN single point with electric field gradients, 2 runs (10 atoms, spin-polarised): 91 s (1,700 k-points) and 2.8 min (3,672 k-points) on 16 vCPUs (Intel Xeon).", "Together these used 95 vCPU-minutes."]}}